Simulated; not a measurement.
{"formula": "Gd3CuO6", "space_group": "P-1", "property": "surface energy and band edges", "of": {"face": "(0 1 -1)", "termination": "half a plane of CuO2, with GdO at 1.08 Å beneath it as cut"}, "method": {"name": "r²SCAN on a slab, with HSE06 for the band edges that are marked so", "program": "dft", "known_error": "Magnets with a gap are untested, and on ten faces of other crystals ionisation energies were on average 0.8 eV too low in r²SCAN and 0.4 eV off in HSE06, and up to 1.7 and 1.1 too low."}, "notes": ["The slab was started in the crystal's magnetic order, and no other was tried at the face.", "The band edges are the crystal's own, and leave out the face's states in the gap.", "The moments are sizes, for each element's outermost atoms, however deep those lie. Each is within a sphere whose radius is about 0.4 of its atom's shortest bond, so a change in that bond at the face changes the value by that alone.", "The cut leaves half of one plane on each side, and a face that ends in a whole plane can have very different values.", "The cut breaks 16.0 Gd–O (2.28 to 2.38 Å) and 3.2 Cu–O (1.87 Å) bonds per nm², for the two new faces together.", "The slab's atoms weren't shaken in DFT, so any distortion that orders the orbitals at the face may have been missed. In our tests with a U on six faces whose ions have a choice of orbitals, shaking lowered two surface energies, by 12 and 23%.", "The slab is bare and stoichiometric. A learned potential (PET-OMat, with Tb for Gd) chose its cut and starting positions, from which r²SCAN relaxed it, with its middle held. A reconstruction may have been missed.", "The remaining notes are on the crystal's structure and ground state.", "r²SCAN can choose the wrong magnetic order, or give one to a crystal that really has none."], "values": {"surface_energy_J_per_m2": 1.54, "ionisation_energy_eV": 6.08, "electron_affinity_eV": 5.11, "ionisation_energy_hse06_eV": 6.69, "electron_affinity_hse06_eV": 4.52, "gap_at_face_eV": 0.8, "filled_surface_states_above_valence_top_eV": 0.18, "tensile_surface_stress_averaged_over_directions_N_per_m": -0.3, "outer_atoms_move_out_from_slab_middle_A": {"O": {"least": -0.1, "greatest": 0.03}, "Cu": -0.23}, "moment_within_spheres_of_topmost_atoms_μB": {"Gd": 6.75}, "their_moment_within_spheres_in_the_crystal_μB": {"Gd": 6.83}}, "structure": {"cell": {"a": 3.682, "b": 5.452, "c": 6.823, "alpha": 91.61, "beta": 102.54, "gamma": 91.09}, "sites": [["Gd", "1a", 0, 0, 0], ["Gd", "2i", 0.3907, 0.4716, 0.728], ["Cu", "1b", 0, 0, 0.5], ["O", "2i", 0.1238, 0.796, 0.308], ["O", "2i", 0.1424, 0.2782, 0.3778], ["O", "2i", 0.4861, 0.7436, 0.9848]], "relaxed_in": "r²SCAN", "starting_structure": "a calculated one, made by putting other elements into a structure from the Materials Project or the Crystallography Open Database and relaxing it with the learned potential PET-OMat", "slab": {"atoms": 100, "thickness_A": 21.4, "surface_cell": {"a": 7.36, "b": 8.72, "gamma": 103.9}}}, "ground_state": {"method": "r²SCAN", "program": "dft", "energy_above_hull_meV_per_atom": 14, "magnetic_order": "antiferromagnetic"}, "notes_on_the_results": {"notes": ["The remaining notes are on the crystal's structure and ground state.", "At its size, the gap in r²SCAN is typically 20 to 40% too narrow, by our tests, and can be under half the real one."]}, "run_times": {"this_property": ["The learned potential PET-OMat, first guess at the structure, which DFT may not use (20 atoms): 14 s on 4 vCPUs (Intel Xeon).", "The learned potential PET-OMat, screening and relaxations of candidate slabs, 4 runs: from 2.1 min (at most 96 atoms, 1 face) to 5.8 min (at most 96 atoms, 12 faces) on 16 vCPUs, summing to 14 min.", "r²SCAN relaxation in a fixed cell, 6 runs (9 k-points, spin-polarised, cell with vacuum): from 2.4 min (80 atoms, 6 steps) to 18 min (120 atoms, 7 steps) on 16 vCPUs (AMD EPYC), summing to 40 min.", "r²SCAN single point, 13 runs (spin-polarised): from 27 s (20 atoms, 128 k-points) to 11 min (120 atoms, 12 k-points, cell with vacuum) on 16 vCPUs (AMD EPYC), summing to 44 min.", "r²SCAN single point with band energies, 5 runs (spin-polarised): from 16 s (20 atoms, 36 k-points, bands at 1 k-point) to 18 min (120 atoms, 12 k-points, bands at 17 k-points, cell with vacuum) on 16 vCPUs (AMD EPYC), summing to 32 min.", "HSE06 single point with band energies (20 atoms, 36 k-points, bands at 3 k-points, spin-polarised): 70 s on 16 vCPUs (AMD EPYC).", "HSE06 single point, 2 runs (spin-polarised, cell with vacuum): 3.1 h (60 atoms, 6 k-points) and 3.8 h (80 atoms, 4 k-points) on 32 vCPUs.", "HSE06 single point, unfinished (80 atoms, 6 k-points, spin-polarised, cell with vacuum): 5.0 h on 32 vCPUs (AMD EPYC).", "HSE06 single point, with its SCF unconverged (60 atoms, 6 k-points, spin-polarised, cell with vacuum): 19 min on 32 vCPUs (AMD EPYC).", "Together these used 425 vCPU-hours.", "These runs were for 3 cuts of its faces together."]}}